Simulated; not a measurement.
{"formula": "KNaRuCl6", "space_group": "P-31c", "property": "magnetic ground state among collinear orders", "method": {"name": "r²SCAN+rVV10", "program": "dft", "known_error": "On insulators without a U in our tests, it told rightly whether a magnet has a net moment or is an antiferromagnet in 124 of 135, missed measured ordered moments by 0.4 μB on average, and gave an order to 9 of 22 that really have none. Its competing phases and elements may have used any of our builds. Put on one zero, their energies agreed within 0.13 meV per atom in nine of ten, but about one magnetic run in fifty ended in another state."}, "notes": ["The moments are spins alone, and a site's is that within a sphere whose radius is about 0.4 of its atom's shortest bond. That holds only a third to three quarters of a 4d or 5d ion's spin.", "Without a U, the gap in r²SCAN+rVV10 of a compound with moments on an open d shell can be several times too narrow."], "caution": "Some of these results are doubtful; see the notes after them.", "values": {"magnetic_order": "antiferromagnetic", "kind_of_order_is_decided_in_this_method": true, "net_moment_μB_per_formula_unit": 0.0, "site_moments_μB": {"Ru": [1.34, -1.34], "Cl": [0.04, -0.04]}, "list_of_orders_from_another_structure_or_filling": [{"order": "the ground state's order (spins opposed in all of the Ru–Ru pairs at 6.76 Å, half at 6.78 Å and 1/3 at 7.35 Å)", "energy_meV_per_magnetic_atom": -1.8}, {"order": "spins opposed in all of the Ru–Ru pairs at 6.76 Å, half at 6.78 Å and half at 7.35 Å", "energy_meV_per_magnetic_atom": -1.4}, {"order": "spins opposed in none of the Ru–Ru pairs at 6.76 Å, none at 6.78 Å and all at 7.35 Å", "energy_meV_per_magnetic_atom": -0.3}, {"order": "parallel spins", "energy_meV_per_magnetic_atom": 0}]}, "structure": {"cell": {"a": 6.773, "c": 12.439}, "sites": [["K", "2b", 0, 0, 0], ["Na", "2c", "1/3", "2/3", 0.25], ["Ru", "2d", "2/3", "1/3", 0.25], ["Cl", "12i", 0.0468, 0.3921, 0.6406]], "relaxed_in": "r²SCAN+rVV10", "starting_structure": "a calculated one from the Alexandria database"}, "ground_state": {"method": "r²SCAN+rVV10", "program": "dft", "energy_above_hull_meV_per_atom": 58}, "notes_on_the_results": {"notes": ["By their coarse meshes of k-points, the list's energies can be several meV off.", "The runs in the list of orders had another structure, spin state or filling of the orbitals than the ground state, so their energies don't measure the coupling of its spins.", "Spins are opposed in 2/3 of the Ru–Ru pairs at 6.77 Å and in 1/3 at 7.35 Å. The spins form (100) layers 2.0 to 3.9 Å apart, two up and two down. With its spins parallel, the net moment is 2.00 μB per formula unit, which counts the spin outside the spheres too.", "This is the lowest state found from 15 collinear starts. The list's distances and energies, per Ru, are from rougher runs with fewer k-points, on one structure close to the final one. With the two compared states relaxed and with the full k-points, this state lies 1.8 meV per Ru below parallel spins. The list leaves out further states, from +0.2 up.", "Parallel spins gain 97 meV per Ru on leaving the crystal's symmetry, under which the electrons share a degenerate level's orbitals equally. That comes from filling some of those orbitals rather than others, together with the distortion, and mostly from the filling if the atoms hardly move. The comparison of the orders allows for it.", "A distortion to a lower symmetry strains the crystal by up to 0.3% and shifts atoms by up to 0.03 Å, which is averaged out in the structure that is given.", "The ground state leaves out spin–orbit coupling, which is strong on Ru, and can change or remove the moments, and with them the order and any gap."]}}